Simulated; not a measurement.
{"formula": "Fe2Ir6Zn", "space_group": "P4_2/mnm", "property": "relaxed structure and formation energy", "method": {"name": "r²SCAN", "program": "dft", "known_error": "On magnetic metals in our tests, it missed measured formation enthalpies by 0.08 eV per atom and volumes by 2% on average. Its competing phases and elements may have used any of our builds. Put on one zero, their energies agreed within 0.13 meV per atom in nine of ten, but about one magnetic run in fifty ended in another state."}, "notes": ["A learned potential took the relaxation's first steps, and DFT finished it. No distortion of lower symmetry was looked for, except any that an order of spins or orbitals brings, so the crystal may be unstable against one.", "The values with spin–orbit coupling rest on a further run, with no atom moved and the spins started along c. All the others leave it out.", "The hull is built from a list of measured and predicted phases of these elements, in the same method. Most of those were relaxed by a learned potential and then loosely by DFT, which in a few left the potential's cell as it was.", "In our tests the cohesive energies of 22 transition metals missed by 0.4 eV per atom on average, and a compound carries its elements' errors in proportion.", "The states at the Fermi level are averaged over about 0.1 eV.", "A label such as Ir1 counts that element's sites, in the structure's order.", "The formation energy is relative to ferromagnetic bcc Fe, fcc Ir and hcp Zn.", "Our list of phases has no other structure of this formula, so none was compared.", "r²SCAN puts the magnetic metals Cr, Fe and Co too low in energy beside many of their compounds, so one that has been made can seem unstable, most of all where that element is among its competing phases. In our tests, the formation energies of CoSb, Co₂P, Zr₂Co, HfCo₂, FeGe, FeSi and Cr₃Si lay about 0.1 to 0.2 eV per atom above measured ones, but those of Pt's alloys with Cr or Fe (CrPt₃, FePt, FePt₃ and Fe₃Pt) lay about as far below.", "r²SCAN can give a metal moments that are too large, or that the real one lacks, and can choose the wrong order."], "caution": "Some of these results are doubtful; see the notes after them.", "values": {"formation_energy_eV_per_atom": -0.067, "energy_above_hull_meV_per_atom": 95, "cohesive_energy_eV_per_atom": 6.02, "band_gap_eV": 0.0, "states_at_fermi_level_per_eV_per_atom": 0.84, "unenhanced_sommerfeld_coefficient_mJ_per_K2_per_mol_of_atoms": 1.99, "density_g_per_cm3": 17.79, "volume_Å3_per_atom": 13.8, "magnetic_order": "ferromagnetic", "kind_of_order_is_decided_in_this_method": false, "net_moment_μB_per_formula_unit": 6.29, "formation_energy_with_spin_orbit_eV_per_atom": -0.073, "band_gap_with_spin_orbit_eV": 0.0, "states_at_fermi_level_with_spin_orbit_per_eV_per_atom": 0.8, "dimensions_of_bonding": 3, "is_polar": false, "nearest_neighbours_Å": {"Fe–Ir": 2.64, "Ir–Ir": 2.65, "Ir–Zn": 2.7}, "neighbours": {"Fe": "10 Ir at 2.64 to 2.74 Å and 2 Zn at 2.74 Å [cuboctahedron]", "Ir1": "4 Fe (2 at 2.64 and 2 at 2.74 Å), 6 Ir (2 at 2.65 and 4 at 2.71 Å) and 2 Zn at 2.71 Å [cuboctahedron]", "Ir2": "8 Ir at 2.65 to 2.71 Å, 3 Fe (1 at 2.67 and 2 at 2.69 Å) and 1 Zn at 2.70 Å [cuboctahedron]", "Zn": "8 Ir (4 at 2.70 and 4 at 2.71 Å) and 4 Fe at 2.74 Å [cuboctahedron]"}, "shortest_distances_of_other_pairs_Å": {"Fe–Fe": 3.82, "Zn–Zn": 3.82}, "lowest_mixture_of_other_formulas": [{"formula": "FeIr7", "space_group": "Fm-3m", "share_of_atoms": 0.444, "formation_energy_eV_per_atom": -0.071, "structure_is_from": "Alexandria"}, {"formula": "FeIr2Zn", "space_group": "Fm-3m", "share_of_atoms": 0.444, "formation_energy_eV_per_atom": -0.242, "structure_is_by_analogy": true}, {"formula": "FeIr", "space_group": "Pm-3m", "share_of_atoms": 0.111, "formation_energy_eV_per_atom": -0.2, "structure_is_by_analogy": true}], "energy_above_that_mixture_meV_per_atom": 95}, "structure": {"cell": {"a": 8.062, "c": 3.821}, "sites": [["Fe", "4f", 0.3282, 0.3282, 0], ["Ir", "4g", 0.3319, 0.6681, 0], ["Ir", "8i", 0.0033, 0.6651, 0], ["Zn", "2a", 0, 0, 0]], "relaxed_in": "r²SCAN", "before_relaxation": {"source": "a calculated one from the Alexandria database", "space_group": "P4_2/mnm", "cell": {"a": 8.114, "c": 3.826}, "sites": [["Fe", "4f", 0.3267, 0.3267, 0], ["Ir", "4g", 0.3316, 0.6684, 0], ["Ir", "8i", 0.004, 0.6667, 0], ["Zn", "2a", 0, 0, 0]]}}, "notes_on_the_results": {"notes": ["The magnetic order is undecided, since the lowest states are too close to rank with confidence."]}, "run_times": {"relaxation_and_ground_state": ["The learned potential PET-OMat, first guess at the structure, which DFT may not use (18 atoms): 10 s on 4 vCPUs (AMD EPYC).", "r²SCAN single point, 6 runs (18 atoms): from 15 s (126 k-points, light settings) to 33 s (162 k-points, spin-polarised, light settings) on 4 vCPUs (Intel Xeon), summing to 2.7 min.", "r²SCAN single point, 16 runs (spin-polarised): from 11 s (18 atoms, 126 k-points, light settings) to 2.7 min (72 atoms, 40 k-points, light settings) on 16 vCPUs (Intel Xeon), summing to 14 min.", "r²SCAN relaxation, 4 runs (18 atoms, 160 k-points, spin-polarised): from 38 s to 1.7 min (both of those: 6 steps) on 16 vCPUs (Intel Xeon), summing to 4.3 min.", "r²SCAN single point with band energies (18 atoms, 350 k-points, bands at 109 k-points, spin-polarised): 87 s on 16 vCPUs (Intel Xeon).", "r²SCAN single point with density of states (18 atoms, 108 k-points, 864-point k-mesh for the density of states, spin-polarised): 63 s on 16 vCPUs (Intel Xeon).", "r²SCAN+SOC single point with density of states (18 atoms, 108 k-points, 864-point k-mesh for the density of states): 2.6 min on 16 vCPUs (Intel Xeon).", "Together these used 6.3 vCPU-hours."]}}